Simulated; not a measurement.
{"formula": "LaCu2InSn", "space_group": "P4/nmm", "property": "electron–phonon coupling and superconductivity", "method": {"name": "An attempt at harmonic phonons and their coupling to the electrons by linear response in r²SCAN, without spin–orbit coupling", "program": "dft", "known_error": "In our tests, several metals that have been made had an imaginary phonon in PBEsol, and of the 48 that didn't, three had one in r²SCAN."}, "structure": {"origin_choice": 2, "cell": {"a": 4.46, "c": 10.744}, "sites": [["La", "2c", 0.25, 0.25, 0.2374], ["Cu", "2a", 0.75, 0.25, 0], ["Cu", "2c", 0.25, 0.25, 0.6363], ["In", "2b", 0.75, 0.25, 0.5], ["Sn", "2c", 0.25, 0.25, 0.8731]], "relaxed_in": "r²SCAN", "starting_structure": "a calculated one from the Open Quantum Materials Database"}, "values": {"electron_phonon_coupling_lambda": null, "superconducting_temperature_K": null}, "ground_state": {"method": "r²SCAN", "program": "dft", "energy_above_hull_meV_per_atom": 0, "magnetic_order": "none"}, "notes_on_the_results": {"notes": ["No value is given. Its phonons are real at the calculated wavevectors but come out imaginary between them, as they do in a crystal that is nearly unstable, or on a mesh that is too coarse. One such is 1.5i meV, which may be a real instability or the interpolation's fault. There were 2 runs, in which the phonons' mesh, the k-points and the Fermi surface's mesh stood for supercells of the following widths. At 13, 38 and 101 Å, some phonons came out imaginary between the calculated wavevectors. At 17, 33 and 99 Å, the same happened. No larger mesh was tried, by our limits on a calculation's memory and time."]}, "run_times": {"this_property": ["r²SCAN single point, 2 runs (10 atoms): 9 s (75 k-points) and 13 s (384 k-points) on 4 vCPUs (Intel Xeon).", "r²SCAN relaxation (10 atoms, 196 k-points, 3 steps): 10 s on 16 vCPUs (Intel Xeon).", "r²SCAN DFPT electron–phonon coupling with its ground state, Boltzmann resistivity and Eliashberg equations, completed despite an imaginary phonon, 2 runs (10 atoms): 20 min (128 k-points, 16-point q-mesh, 3,456-point fine k- and q-mesh) and 30 min (216 k-points, 8-point q-mesh, 4,096-point fine k- and q-mesh) on 60 vCPUs (AMD EPYC).", "Together these used 50 vCPU-hours."]}}